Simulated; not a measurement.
{"formula": "CoRhIrPt", "space_group": "P4mm", "property": "magnetic moments under pressure", "method": {"name": "r²SCAN, from cells of slightly less and more volume with the shape and atoms relaxed, at 0 K", "program": "dft", "known_error": "In our tests of r²SCAN on three strongly magnetic metals, the net moment's fall with pressure was within 12% of the measured one in two of them, but three times too small in YFe₂, and in 29 crystals whose d ln m/d ln V was 1 or more, another meta-GGA found no magnetic order in half, and typically differed by a factor of two in the rest."}, "notes": ["The values leave out spin–orbit coupling.", "The remaining notes are on the crystal's structure and ground state.", "r²SCAN puts the magnetic metals Cr, Fe and Co too low in energy beside many of their compounds, so one that has been made can seem unstable, most of all where that element is among its competing phases.", "r²SCAN can give a metal moments that are too large, or that the real one lacks, and can choose the wrong order."], "values": {"log_moment_slope_with_log_volume": 1.3, "hydrostatic_bulk_modulus_GPa": 269}, "structure": {"cell": {"a": 2.693, "c": 7.506}, "sites": [["Co", "1a", 0, 0, 0], ["Rh", "1a", 0, 0, 0.4849], ["Ir", "1b", 0.5, 0.5, 0.235], ["Pt", "1b", 0.5, 0.5, 0.756]], "relaxed_in": "r²SCAN", "starting_structure": "a calculated one from the Alexandria database"}, "ground_state": {"method": "r²SCAN", "program": "dft", "energy_above_hull_meV_per_atom": 51, "magnetic_order": "antiferromagnetic"}, "notes_on_the_results": {"notes": ["With 2% less and more volume (steps of 0.02 in ln V), and the shape and atoms relaxed, in the same magnetic order, the pressure changes by +5.65 and −5.10 GPa, which is a bulk modulus of 269 GPa. Each 1% of volume changes a by 0.30% and c by 0.41%.", "The integral of the spin density's size, which is 0.81 μB per atom, changes by −2.71% when squeezed and by +2.49% when stretched, so d ln m/d ln V is 1.30."]}, "run_times": {"this_property": ["r²SCAN relaxation in a fixed cell, 5 runs (8 atoms, 784 k-points, spin-polarised): from 18 s (2 steps) to 34 s (3 steps) on 16 vCPUs (AMD EPYC), summing to 2.1 min."]}}